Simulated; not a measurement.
{"formula": "Li", "space_group": "Im-3m", "property": "optical response and colour of a metal", "method": {"name": "r²SCAN", "program": "dft", "known_error": "In our tests on 21 metals, its reflectance near 633 nm missed the measured one by 4 percentage points in the median, but by 19 to 28 in copper, TiN and AuAl₂, and in an earlier test by 38 in VN."}, "notes": ["The spectrum is that of independent particles, without local fields or spin–orbit coupling. The free electrons' damping isn't calculated, but taken as 0.1 eV. The transitions between bands are smeared by 0.1 eV, and their lifetimes, which would smooth peaks and dips, are left out.", "A reflectance is a flat surface's at normal incidence, and the colour is that of its mirror reflection in daylight. They and ε are means over polarisations. The film is free-standing and has that mean ε, and the sunlight is AM1.5G. The sphere is far smaller than the wavelength, and a value for a range is a mean over photon energy.", "The lowest plasmon is taken as the first energy at which ε₁ rises through zero with an ε₂ under 2, or under 5 if that zero is sharp. The strongest peak of energy loss can lie far higher."], "values": {"unscreened_plasma_energy_of_free_electrons_eV": 6.96, "lowest_plasmon_eV": 7.29, "interband_onset_eV": null, "reflectance_percent": {"450 nm": 96, "550 nm": 97, "633 nm": 97, "650 nm": 97}, "permittivity_at_633_nm": {"ε1": -11, "ε2": 0.64}, "interband_ε2": {"0.5 eV": 0.0, "0.75 eV": 0.0, "1 eV": 0.0, "1.25 eV": 0.0, "1.5 eV": 0.0, "2 eV": 0.0, "3 eV": 0.0, "5 eV": 0.81}, "plasmonic_quality_−ε1/ε2_at_633_nm": 17, "colour_CIELAB": {"L*": 99, "a*": 0, "b*": 0, "C*": 0}, "sunlight_absorbed_by_an_opaque_piece_percent": 3, "daylight_through_a_10_nm_film_percent": 75, "absorption_of_a_small_sphere_in_water_um2_per_um3": {"400 to 700 nm": 144, "700 to 1350 nm": 0.69}, "mean_interband_ε2_from_800_to_2500_nm": 0.0}, "measured": ["The measured plasma energy is 6.4 eV, by fitting optical data (quoted by Prandini et al., arXiv:1906.06942, 2019).", "Measured: plasma energy 6.4 eV (Drude fit to optical data)."], "structure": {"cell": {"a": 3.477}, "sites": [["Li", "2a", 0, 0, 0]], "relaxed_in": "r²SCAN", "starting_structure": "a measured one from the Crystallography Open Database"}, "ground_state": {"method": "r²SCAN", "program": "dft", "energy_above_hull_meV_per_atom": 0, "magnetic_order": "none"}, "notes_on_the_results": {"notes": ["With the transitions between bands, the lowest plasmon lies at 7.29 eV, where the mean ε₁ rises through zero and ε₂, with the free electrons' part, is 0.29.", "Up to 8 eV, the mean ε₂ of the transitions between bands has a local peak of 0.84 at 4.6 eV. It stays under 1 up to 23 eV, the highest energy that is looked at. A clear window, in which it stays under 1 just above the plasmon, is looked for only where the plasmon lies under 5 eV.", "Between 0.5 and 5 eV, a small sphere of it in water absorbs with its most prominent peak at 3.07 eV, where its cross-section for each volume is 1966 μm² per μm³ and ε is −3.5 + 0.17i. The sphere's plasmon needs ε₁ near −3.5 and a small ε₂."]}, "run_times": {"this_property": ["r²SCAN single point with independent-particle optics (1 atom, 14×14×14 k-mesh, 7 empty bands): 3 s on 4 vCPUs (AMD EPYC)."]}}